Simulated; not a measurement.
{"formula": "Mo3Os", "space_group": "Pm-3n", "property": "electron–phonon coupling and superconductivity", "method": {"name": "Harmonic phonons and their coupling to the electrons by linear response in PBEsol, with spin–orbit coupling, and then the isotropic Eliashberg equations, with an assumed μ* of 0.13, the conventional value (arXiv:cond-mat/9604124), which we take at the phonons' root mean square energy", "program": "dft", "known_error": "In our tests on 11 heavy superconductors it gave 0.4 to 3.4 times the measured transition temperatures, and typically 0.8 times."}, "notes": ["The mesh of phonons stands for a supercell 15 Å wide. The electrons' smearing of 0.4 eV, with which the phonons were calculated, can hide a weak charge-density wave. For the sums over the Fermi surface, the phonons and their coupling were interpolated onto a much denser mesh.", "Our own script gets the gap at 0 K, which is Δ and not 2Δ, from the isotropic transition by Mitrović's fit, the coherence length from that gap, and the penetration depth from λ and the plasma energy, as means over directions for a crystal without defects.", "It's in PBEsol since we don't run r²SCAN's linear response with spin–orbit coupling."], "caution": "Some of these results are doubtful; see the notes after them.", "values": {"electron_phonon_coupling_lambda": 1.34, "lambda_by_the_element_that_moves": {"Mo": 0.88, "Os": 0.46}, "three_lowest_branches_share_of_lambda_percent": 29, "most_strongly_coupled_share_of_the_zone_that_gives_half_of_lambda_percent": 47, "superconducting_temperature_K": 16, "superconducting_temperature_at_other_mu_star_K": {"0.10": 18, "0.16": 14}, "superconducting_temperature_anisotropic_K": 16, "superconducting_temperature_by_mcmillans_formula_K": 15, "superconducting_temperature_by_allen_and_dynes_formula_K": 17, "superconducting_gap_meV": 2.8, "gap_spread_percent": 26, "london_penetration_depth_nm": 65, "coherence_length_nm": 11, "sommerfeld_coefficient_with_phonon_enhancement_mJ_per_K2_per_mol_of_formula_units": 22, "states_of_both_spins_at_fermi_level_per_eV_per_atom": 0.98, "plasma_energy_eV": 4.6, "root_mean_square_fermi_speed_1e6_m_per_s": 0.36, "coupling_weighted_logarithmic_mean_phonon_energy_meV": 14, "coupling_weighted_root_mean_square_phonon_energy_meV": 17, "lambda_times_mean_square_phonon_energy_meV2": 380, "phonon_energy_below_which_half_of_lambda_lies_meV": 13, "highest_phonon_energy_meV": 36}, "measured": ["Measured: superconducting temperature 12.7 K (A15).", "Measured: superconducting temperature 12.7 K (A15, highest reported, composition may deviate from 3:1)."], "structure": {"cell": {"a": 4.97}, "sites": [["Mo", "6c", 0.25, 0, 0.5], ["Os", "2a", 0, 0, 0]], "relaxed_in": "r²SCAN", "starting_structure": "a measured one from the Crystallography Open Database"}, "ground_state": {"method": "r²SCAN", "program": "dft", "energy_above_hull_meV_per_atom": 26, "magnetic_order": "none"}, "notes_on_the_results": {"notes": ["The values aren't for the structure given, but for the one to which it relaxes again in PBEsol without spin–orbit coupling, where its volume is 1.6% smaller.", "The anisotropic transition temperature is from equations that let the gap vary over the Fermi surface, and follow the density of states away from the Fermi level. At a quarter of that temperature, the middle 90% of the states at the Fermi level have gaps of 2.54 to 3.30 meV, a spread of 26% of their mean.", "With an eighth of the points on the mesh for the Fermi surface, λ comes out 2% lower, and the transition 0.4 K lower. The full mesh's density of states is within 3% of the converged one. The phonons' own mesh wasn't refined. The phonons were calculated directly at none of the wavevectors that would double the primitive cell, so an instability there could be missed. Correcting the interpolated phonons on a finer mesh of k-points moves λ by an estimated 16%, so it is rougher than usual.", "Its λ is over 1.3, and one so large is often overstated. In our test, three compounds with one got about two to three times the λ that measurements give."]}, "run_times": {"this_property": ["PBEsol single point, 2 runs (8 atoms): 4 s (5×5×5 k-mesh) and 6 s (686 k-points) on 4 vCPUs (Intel Xeon).", "PBEsol relaxation (8 atoms, 500 k-points, 5 steps): 8 s on 4 vCPUs (Intel Xeon).", "PBEsol+SOC DFPT electron–phonon coupling with its ground state, Boltzmann resistivity and Eliashberg equations (8 atoms, 6×6×6 k-mesh, 3×3×3 q-mesh, 18×18×18 fine k- and q-mesh): 22 min on 60 vCPUs (Intel Xeon).", "Together these used 23 vCPU-hours."]}}